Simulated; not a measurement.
{"formula": "Sr6YSc(BO3)6", "space_group": "R-3", "property": "infrared spectrum", "method": {"name": "r²SCAN, from the harmonic vibrations at Γ and the Born charges", "program": "dft", "known_error": "In our tests of r²SCAN on 200 measured infrared and Raman lines of 41 crystals, half of the frequencies were within 1.6% and nine in ten within 7%, soft ones worst, but no intensity was compared with a measurement."}, "notes": ["By symmetry, the optical modes are 15Ag + 15Eg, seen in Raman spectra alone; and 16Au + 16Eu, seen in infrared spectra alone.", "Only a few kinds of bond are examined in naming a mode's motion, so it may also stretch others.", "The lines are at their harmonic, transverse frequencies. Stability away from Γ wasn't calculated. Intensities are areas, averaged over directions and for a mole of the formula as it's written. A relative one has the largest as 100, and is null where symmetry forbids the line. Brackets give the direction of the field that is absorbed. Only the main shares of the kinetic energy are given.", "The remaining notes are on the crystal's structure and ground state.", "The gap in r²SCAN is typically 20 to 30% too narrow, by our tests."], "caution": "Some of these results are doubtful; see the notes after them.", "values": {"infrared_active_lines": 32, "strongest_line_cm-1": 1195, "its_intensity_km_per_mol": 7388, "total_intensity_km_per_mol": 24876, "highest_polar_longitudinal_frequency_cm-1": 1355, "lines": [{"frequency_cm-1": 85, "symmetry": "Ag", "relative_intensity": null, "raman_active": true, "kinetic_energy": "Sr 73%, O 25%"}, {"frequency_cm-1": 94, "symmetry": "Au (∥ c)", "relative_intensity": 0, "raman_active": false, "kinetic_energy": "Sr 74%, O 24%"}, {"frequency_cm-1": 100, "symmetry": "Eu (⊥ c)", "relative_intensity": 2, "raman_active": false, "kinetic_energy": "Sr 76%"}, {"frequency_cm-1": 102, "symmetry": "Eg", "relative_intensity": null, "raman_active": true, "kinetic_energy": "Sr 94%"}, {"frequency_cm-1": 108, "symmetry": "Ag", "relative_intensity": null, "raman_active": true, "kinetic_energy": "Sr 80%, O 20%"}, {"frequency_cm-1": 114, "symmetry": "Au (∥ c)", "relative_intensity": 3, "raman_active": false, "kinetic_energy": "Sr 47%, O 27%, Y 21%"}, {"frequency_cm-1": 115, "symmetry": "Eu (⊥ c)", "relative_intensity": 2, "raman_active": false, "kinetic_energy": "Sr 73%"}, {"frequency_cm-1": 132, "symmetry": "Eg", "relative_intensity": null, "raman_active": true, "kinetic_energy": "Sr 88%"}, {"frequency_cm-1": 139, "symmetry": "Ag", "relative_intensity": null, "raman_active": true, "kinetic_energy": "O 64%, Sr 30%"}, {"frequency_cm-1": 152, "symmetry": "Au (∥ c)", "relative_intensity": 0, "raman_active": false, "kinetic_energy": "Sr 47%, O 24%, Y 22%"}, {"frequency_cm-1": 152, "symmetry": "Ag", "relative_intensity": null, "raman_active": true, "kinetic_energy": "Sr 94%"}, {"frequency_cm-1": 154, "symmetry": "Eu (⊥ c)", "relative_intensity": 9, "raman_active": false, "kinetic_energy": "O 46%, Y 24%, Sr 15%"}, {"frequency_cm-1": 162, "symmetry": "Eg", "relative_intensity": null, "raman_active": true, "kinetic_energy": "Sr 82%, O 16%"}, {"frequency_cm-1": 164, "symmetry": "Au (∥ c)", "relative_intensity": 2, "raman_active": false, "kinetic_energy": "Sr 43%, O 37%"}, {"frequency_cm-1": 169, "symmetry": "Eu (⊥ c)", "relative_intensity": 2, "raman_active": false, "kinetic_energy": "O 48%, Sr 28%, Y 17%"}, {"frequency_cm-1": 186, "symmetry": "Eg", "relative_intensity": null, "raman_active": true, "kinetic_energy": "O 81%"}, {"frequency_cm-1": 186, "symmetry": "Eu (⊥ c)", "relative_intensity": 14, "raman_active": false, "kinetic_energy": "O 70%"}, {"frequency_cm-1": 187, "symmetry": "Ag", "relative_intensity": null, "raman_active": true, "kinetic_energy": "O 82%"}, {"frequency_cm-1": 199, "symmetry": "Eg", "relative_intensity": null, "raman_active": true, "kinetic_energy": "O 82%"}, {"frequency_cm-1": 208, "symmetry": "Au (∥ c)", "relative_intensity": 3, "raman_active": false, "kinetic_energy": "O 75%"}, {"frequency_cm-1": 209, "symmetry": "Eu (⊥ c)", "relative_intensity": 11, "raman_active": false, "kinetic_energy": "O 62%, Sr 28%"}, {"frequency_cm-1": 228, "symmetry": "Eg", "relative_intensity": null, "raman_active": true, "kinetic_energy": "O 83%", "motion": "turns BO₃ groups"}, {"frequency_cm-1": 230, "symmetry": "Au (∥ c)", "relative_intensity": 0, "raman_active": false, "kinetic_energy": "O 64%"}, {"frequency_cm-1": 233, "symmetry": "Eu (⊥ c)", "relative_intensity": 2, "raman_active": false, "kinetic_energy": "O 83%", "motion": "turns BO₃ groups"}, {"frequency_cm-1": 235, "symmetry": "Ag", "relative_intensity": null, "raman_active": true, "kinetic_energy": "O 86%", "motion": "turns BO₃ groups"}, {"frequency_cm-1": 255, "symmetry": "Au (∥ c)", "relative_intensity": 12, "raman_active": false, "kinetic_energy": "O 62%, Y 26%"}, {"frequency_cm-1": 261, "symmetry": "Ag", "relative_intensity": null, "raman_active": true, "kinetic_energy": "O 82%", "motion": "shifts BO₃ groups"}, {"frequency_cm-1": 267, "symmetry": "Au (∥ c)", "relative_intensity": 0, "raman_active": false, "kinetic_energy": "O 76%, Sc 20%", "motion": "turns BO₃ groups"}, {"frequency_cm-1": 275, "symmetry": "Eg", "relative_intensity": null, "raman_active": true, "kinetic_energy": "O 86%", "motion": "shifts BO₃ groups"}, {"frequency_cm-1": 283, "symmetry": "Eu (⊥ c)", "relative_intensity": 2, "raman_active": false, "kinetic_energy": "O 69%", "motion": "shifts BO₃ groups"}, {"frequency_cm-1": 294, "symmetry": "Eg", "relative_intensity": null, "raman_active": true, "kinetic_energy": "O 87%", "motion": "shifts BO₃ groups"}, {"frequency_cm-1": 329, "symmetry": "Eu (⊥ c)", "relative_intensity": 6, "raman_active": false, "kinetic_energy": "O 79%", "motion": "turns BO₃ groups"}, {"frequency_cm-1": 336, "symmetry": "Eg", "relative_intensity": null, "raman_active": true, "kinetic_energy": "O 94%", "motion": "turns BO₃ groups"}, {"frequency_cm-1": 340, "symmetry": "Au (∥ c)", "relative_intensity": 17, "raman_active": false, "kinetic_energy": "O 52%, Sc 43%", "motion": "stretches Sc–O"}, {"frequency_cm-1": 346, "symmetry": "Ag", "relative_intensity": null, "raman_active": true, "kinetic_energy": "O 89%"}, {"frequency_cm-1": 356, "symmetry": "Au (∥ c)", "relative_intensity": 2, "raman_active": false, "kinetic_energy": "O 83%", "motion": "turns BO₃ groups"}, {"frequency_cm-1": 371, "symmetry": "Eu (⊥ c)", "relative_intensity": 17, "raman_active": false, "kinetic_energy": "Sc 55%, O 40%", "motion": "stretches Sc–O"}, {"frequency_cm-1": 422, "symmetry": "Ag", "relative_intensity": null, "raman_active": true, "kinetic_energy": "O 89%", "motion": "turns BO₃ groups"}, {"frequency_cm-1": 580, "symmetry": "Eg", "relative_intensity": null, "raman_active": true, "kinetic_energy": "O 90%", "motion": "bends BO₃ groups"}, {"frequency_cm-1": 582, "symmetry": "Eu (⊥ c)", "relative_intensity": 1, "raman_active": false, "kinetic_energy": "O 90%", "motion": "bends BO₃ groups"}, {"frequency_cm-1": 582, "symmetry": "Au (∥ c)", "relative_intensity": 0, "raman_active": false, "kinetic_energy": "O 91%", "motion": "bends BO₃ groups"}, {"frequency_cm-1": 588, "symmetry": "Ag", "relative_intensity": null, "raman_active": true, "kinetic_energy": "O 92%", "motion": "bends BO₃ groups"}, {"frequency_cm-1": 597, "symmetry": "Au (∥ c)", "relative_intensity": 0, "raman_active": false, "kinetic_energy": "O 88%", "motion": "bends BO₃ groups"}, {"frequency_cm-1": 605, "symmetry": "Eg", "relative_intensity": null, "raman_active": true, "kinetic_energy": "O 90%", "motion": "bends BO₃ groups"}, {"frequency_cm-1": 609, "symmetry": "Ag", "relative_intensity": null, "raman_active": true, "kinetic_energy": "O 87%", "motion": "bends BO₃ groups"}, {"frequency_cm-1": 614, "symmetry": "Eu (⊥ c)", "relative_intensity": 2, "raman_active": false, "kinetic_energy": "O 89%", "motion": "bends BO₃ groups"}, {"frequency_cm-1": 749, "symmetry": "Eu (⊥ c)", "relative_intensity": 17, "raman_active": false, "kinetic_energy": "B 79%, O 20%", "motion": "bends BO₃ groups"}, {"frequency_cm-1": 755, "symmetry": "Au (∥ c)", "relative_intensity": 1, "raman_active": false, "kinetic_energy": "B 79%, O 21%", "motion": "bends BO₃ groups"}, {"frequency_cm-1": 766, "symmetry": "Eg", "relative_intensity": null, "raman_active": true, "kinetic_energy": "B 77%, O 22%", "motion": "bends BO₃ groups"}, {"frequency_cm-1": 772, "symmetry": "Ag", "relative_intensity": null, "raman_active": true, "kinetic_energy": "B 75%, O 25%", "motion": "bends BO₃ groups"}, {"frequency_cm-1": 931, "symmetry": "Au (∥ c)", "relative_intensity": 0, "raman_active": false, "kinetic_energy": "O 98%", "motion": "stretches B–O symmetrically"}, {"frequency_cm-1": 936, "symmetry": "Eu (⊥ c)", "relative_intensity": 1, "raman_active": false, "kinetic_energy": "O 99%", "motion": "stretches B–O symmetrically"}, {"frequency_cm-1": 937, "symmetry": "Eg", "relative_intensity": null, "raman_active": true, "kinetic_energy": "O 99%", "motion": "stretches B–O symmetrically"}, {"frequency_cm-1": 947, "symmetry": "Ag", "relative_intensity": null, "raman_active": true, "kinetic_energy": "O 99%", "motion": "stretches B–O symmetrically"}, {"frequency_cm-1": 1195, "symmetry": "Au (∥ c)", "relative_intensity": 100, "raman_active": false, "kinetic_energy": "B 77%, O 23%", "motion": "stretches B–O antisymmetrically"}, {"frequency_cm-1": 1199, "symmetry": "Eg", "relative_intensity": null, "raman_active": true, "kinetic_energy": "B 75%, O 25%", "motion": "stretches B–O antisymmetrically"}, {"frequency_cm-1": 1222, "symmetry": "Eu (⊥ c)", "relative_intensity": 22, "raman_active": false, "kinetic_energy": "B 74%, O 25%", "motion": "stretches B–O antisymmetrically"}, {"frequency_cm-1": 1292, "symmetry": "Ag", "relative_intensity": null, "raman_active": true, "kinetic_energy": "B 72%, O 28%", "motion": "stretches B–O antisymmetrically"}, {"frequency_cm-1": 1299, "symmetry": "Eu (⊥ c)", "relative_intensity": 81, "raman_active": false, "kinetic_energy": "B 73%, O 27%", "motion": "stretches B–O antisymmetrically"}, {"frequency_cm-1": 1303, "symmetry": "Eg", "relative_intensity": null, "raman_active": true, "kinetic_energy": "B 73%, O 27%", "motion": "stretches B–O antisymmetrically"}, {"frequency_cm-1": 1317, "symmetry": "Au (∥ c)", "relative_intensity": 4, "raman_active": false, "kinetic_energy": "B 73%, O 27%", "motion": "stretches B–O antisymmetrically"}, {"frequency_cm-1": 1320, "symmetry": "Ag", "relative_intensity": null, "raman_active": true, "kinetic_energy": "B 71%, O 29%", "motion": "stretches B–O antisymmetrically"}]}, "structure": {"cell": {"a": 12.253, "c": 9.268}, "sites": [["Sr", "18f", 0.0428, 0.4697, 0.3093], ["Y", "3a", 0, 0, 0], ["Sc", "3b", 0, 0, 0.5], ["B", "18f", 0.0574, 0.1968, 0.2385], ["O", "18f", 0.0022, 0.2626, 0.1901], ["O", "18f", 0.0381, 0.8739, 0.147], ["O", "18f", 0.0499, 0.1641, 0.3829]], "relaxed_in": "r²SCAN", "starting_structure": "a measured one from the Crystallography Open Database"}, "ground_state": {"method": "r²SCAN", "program": "dft", "energy_above_hull_meV_per_atom": 0, "magnetic_order": "none"}, "notes_on_the_results": {"notes": ["The second strongest line, at 1299 cm⁻¹, is 81% as strong as the strongest, so a small error could make them change places.", "The Born charges, as means over directions and each element's atoms, are 2.50 for Sr, 3.74 for Y, 3.81 for Sc, 2.07 for B and −1.94 for O. A line's dipole needn't follow from the mean Born charges, since their principal values run from 0.63 to 2.90 for B and from −3.05 to −1.40 for O."]}, "run_times": {"this_property": ["r²SCAN DFPT Γ-point phonons, permittivity and Born charges with their ground state (32 atoms, 3×3×3 k-mesh, further k-points of its own for the field's response): 64 s on 16 vCPUs (AMD EPYC)."]}}